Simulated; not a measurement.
{"material": "amorphous Ta₈₁Bi₁₂Zr₇ oxide", "family": "optical oxide films and glasses", "design": {"base": "Ta", "second": "Bi", "second_percent": 12, "third": "Zr", "third_percent": 7, "fourth": null, "fourth_percent": 0}, "nominal_atomic_percent": {"Bi": 3.59, "O": 70.1, "Ta": 24.22, "Zr": 2.09}, "method": "One cell of this glass, which learned potentials quenched from the melt and DFT then relaxed. One cell's values scatter about the glass's. Springs kept the hot anions from pairing. So fast a quench leaves more disorder than a real glass has, and the composition may really crystallise or unmix. VASP then calculated the cells in r²SCAN+rVV10 at one k-point, without spin. A cell counts as relaxed if no force is over 0.15 eV/Å. A learned potential proposes how the ions follow a strain or a field, and directions in which it slides are pinned. That can leave one cell's modulus a fifth too high. The moduli are Voigt's averages, an upper bound. Neighbours are counted within 1.32 times the cation's usual distance to its three nearest anions, and their means are over the cations. The mean bond length averages each kind of bond's median. The formation energy is from the elements' crystals and molecules, whose runs had their own cutoff and k-meshes, with no correction. The electrons' responses are plain r²SCAN's. The spectrum is of independent electrons on a finer mesh, with the empty bands raised by HSE06's shift. Tauc's line is fitted where α is 30,000 to 200,000 per cm, and no gap is given where it ends well below the cells' lowest transitions. The index is at 633 nm, from ε∞ in a finite field, with that spectrum's dispersion.", "check_against_measurements": {"summary": "Against measurements on dense films and bulk glasses of oxides and oxynitrides, this method's mean error, and its root-mean-square error in a change, were: density 1% low and 5% (45 cases); Young's modulus 18% low and 21% (29 cases); index 1% high and 3% (34 cases); dielectric constant κ 3% low and 37% (76 cases); Tauc gap 13% low and 23% (31 cases, and 1 with no value). Over amorphous materials of all sorts, they were 1% high and 2% for 50 bond lengths, and 1% high and 13% for 53 coordination numbers. No formation energy or thermal conductivity was compared.", "properties": {"density": {"bar": "met", "least_change_taken_as_resolved": "12%"}, "Young's modulus": {"bar": "missed, with an error in a change of 21% (23% among films), against a bar of 11% and 64% for predicting no change", "least_change_taken_as_resolved": "26%"}, "refractive index": {"bar": "missed, with an error in a change of 4.1% among films, against a bar of 3.5% and 19% for predicting no change", "least_change_taken_as_resolved": "7%"}, "dielectric constant κ": {"bar": "missed, with an error in a change of 37% (45% among films), against a bar of 15% and 90% for predicting no change", "least_change_taken_as_resolved": "57%"}, "Tauc gap": {"bar": "missed, with an error in a change of 23%, against a bar of 9% and 39% for predicting no change", "least_change_taken_as_resolved": "26%"}, "mean bond length": {"bar": "missed, with an error in a change of 2.7% among films, against a bar of 2% and 22% for predicting no change", "least_change_taken_as_resolved": "4%"}, "mean coordination number": {"bar": "missed, with an error in a change of 13% (15% among films), against a bar of 10% and 69% for predicting no change", "least_change_taken_as_resolved": "17%"}}}, "atoms_in_the_cell": {"Bi": 4, "O": 70, "Ta": 24, "Zr": 2}, "density_g_per_cm3": 7.667, "youngs_modulus_gpa": 85.747, "mean_coordination": 5.767, "mean_bond_length_angstrom": 2.024, "formation_energy_ev_per_atom": -2.908, "bulk_modulus_gpa": 72.039, "shear_modulus_gpa": 32.938, "failures": [], "structure_from_the_learned_potential": {"cubic_cell_side_angstrom": 11.275, "positions_angstrom": {"Bi": [[8.615, 10.248, 7.162], [8.896, 10.084, 11.217], [9.847, 2.158, 8.86], [0.548, 0.081, 5.189]], "O": [[2.731, 4.853, 6.884], [2.357, 7.474, 8.697], [0.874, 8.399, 11.037], [10.512, 9.54, 7.827], [7.192, 3.832, 7.155], [7.812, 10.498, 9.299], [9.943, 3.772, 7.271], [2.94, 1.243, 2.91], [1.855, 10.624, 7.226], [5.406, 7.746, 1.848], [10.726, 8.306, 1.947], [7.658, 8.324, 7.207], [10.425, 0.004, 9.962], [0.07, 1.126, 7.798], [7.162, 3.212, 10.834], [0.784, 3.891, 8.519], [6.085, 3.934, 1.847], [4.184, 10.285, 11.033], [0.585, 5.196, 3.478], [7.048, 6.019, 0.424], [2.85, 1.909, 7.021], [3.56, 4.326, 3.411], [0.606, 6.283, 7.051], [9.377, 8.054, 10.766], [9.296, 8.79, 5.395], [4.616, 3.654, 8.328], [5.696, 11.052, 2.478], [6.792, 6.311, 6.12], [5.924, 5.731, 3.47], [1.882, 10.376, 9.803], [7.212, 3.271, 4.602], [5.865, 0.801, 10.663], [2.521, 7.052, 3.091], [4.856, 0.697, 5.525], [2.611, 10.907, 4.848], [8.198, 9.145, 2.628], [9.455, 1.882, 4.781], [3.786, 5.529, 1.062], [0.509, 1.535, 3.56], [5.672, 8.822, 8.69], [8.561, 1.589, 7.283], [9.33, 6.971, 3.894], [4.956, 4.14, 5.649], [9.166, 4.927, 5.104], [4.393, 0.179, 8.668], [5.31, 2.036, 3.219], [8.065, 1.276, 1.899], [2.23, 0.478, 0.528], [1.243, 6.074, 0.828], [9.833, 5.839, 1.485], [9.308, 4.887, 9.653], [3.356, 7.874, 11.146], [2.536, 7.914, 5.579], [2.857, 4.972, 9.715], [9.409, 6.412, 7.334], [6.757, 9.446, 0.183], [2.624, 2.113, 9.659], [2.091, 9.573, 2.036], [1.632, 3.488, 1.578], [0.55, 9.28, 4.246], [4.57, 6.688, 7.112], [0.201, 6.262, 9.855], [4.487, 9.597, 6.616], [6.435, 5.59, 8.976], [4.254, 2.203, 0.616], [4.18, 9.541, 3.689], [10.857, 1.336, 1.301], [9.622, 3.463, 2.728], [9.908, 10.91, 3.488], [6.357, 8.64, 4.93]], "Ta": [[3.779, 0.98, 10.604], [5.557, 5.9, 1.627], [4.316, 0.34, 3.754], [2.464, 6.713, 7.006], [9.667, 1.509, 2.83], [2.206, 6.501, 10.418], [1.427, 1.682, 1.84], [8.545, 6.931, 5.824], [2.313, 5.197, 2.389], [10.036, 5.185, 3.286], [2.403, 9.494, 0.185], [10.732, 7.157, 0.407], [2.681, 3.397, 8.213], [9.845, 8.982, 3.517], [5.747, 8.21, 6.75], [8.579, 3.09, 5.973], [5.552, 3.823, 3.89], [5.944, 10.155, 9.973], [2.408, 8.772, 3.819], [0.424, 10.737, 8.653], [3.61, 0.055, 6.931], [7.542, 4.911, 10.268], [5.632, 4.823, 7.278], [10.782, 5.317, 8.265]], "Zr": [[6.234, 2.003, 1.157], [6.202, 9.146, 2.945]]}}, "structure_relaxed_by_dft": {"cubic_cell_side_angstrom": 11.197, "positions_angstrom": {"Bi": [[8.584, 10.135, 7.232], [8.843, 10.01, 0.042], [9.912, 2.116, 8.944], [0.485, 0.248, 5.19]], "O": [[2.646, 4.766, 6.723], [2.367, 7.495, 8.678], [0.714, 8.586, 10.909], [10.454, 9.337, 7.888], [7.1, 3.715, 7.07], [7.748, 10.344, 9.346], [9.856, 3.784, 7.271], [2.932, 1.341, 2.911], [1.813, 10.43, 7.14], [5.231, 7.553, 2.007], [10.621, 8.289, 1.919], [7.578, 8.225, 7.21], [10.388, 0.004, 9.925], [0.092, 1.025, 7.742], [7.194, 3.1, 10.717], [0.709, 3.833, 8.494], [6.032, 3.814, 1.725], [4.147, 10.228, 11.02], [0.585, 5.156, 3.433], [6.796, 5.96, 0.396], [2.668, 1.82, 6.84], [3.914, 4.74, 3.061], [0.591, 6.26, 7.057], [9.215, 7.978, 10.663], [9.21, 8.741, 5.402], [4.525, 3.43, 8.165], [5.638, 10.976, 2.369], [6.695, 6.203, 6.132], [6.36, 5.564, 3.371], [2.04, 10.47, 9.71], [7.279, 3.06, 4.583], [5.832, 0.721, 10.517], [2.437, 7.099, 3.066], [4.845, 0.704, 5.478], [2.589, 10.847, 4.791], [8.156, 9.183, 2.649], [9.569, 1.882, 4.812], [3.61, 5.58, 0.761], [0.521, 1.642, 3.505], [5.584, 8.719, 8.661], [8.57, 1.527, 7.344], [9.28, 6.962, 3.855], [4.908, 4.071, 5.489], [9.061, 4.915, 5.069], [4.324, 0.201, 8.546], [5.31, 2.014, 3.162], [8.038, 1.197, 1.845], [2.172, 0.482, 0.539], [1.214, 6.171, 0.842], [9.745, 5.822, 1.448], [9.23, 4.972, 9.667], [3.281, 7.917, 11.104], [2.518, 7.833, 5.569], [2.864, 4.959, 9.445], [9.32, 6.381, 7.276], [6.672, 9.274, 0.34], [2.495, 2.096, 9.547], [2.053, 9.598, 2.098], [1.688, 3.57, 1.553], [0.522, 9.254, 4.295], [4.51, 6.562, 7.106], [0.275, 6.263, 9.821], [4.459, 9.494, 6.54], [6.296, 5.418, 8.904], [4.202, 2.151, 0.517], [4.204, 9.501, 3.699], [10.784, 1.416, 1.259], [9.447, 3.466, 2.704], [9.901, 10.891, 3.507], [6.365, 8.469, 4.885]], "Ta": [[3.697, 0.93, 10.413], [5.378, 5.733, 1.669], [4.303, 0.368, 3.704], [2.452, 6.652, 7.006], [9.619, 1.54, 2.794], [2.295, 6.425, 10.353], [1.458, 1.76, 1.804], [8.434, 6.862, 5.75], [2.278, 5.322, 2.304], [9.941, 5.175, 3.261], [2.305, 9.5, 0.227], [10.62, 7.145, 0.359], [2.578, 3.313, 8.041], [9.809, 8.947, 3.541], [5.707, 8.083, 6.724], [8.593, 2.992, 6.033], [5.745, 3.782, 3.836], [5.884, 9.977, 10.019], [2.382, 8.815, 3.868], [0.479, 10.568, 8.623], [3.558, 0.004, 6.82], [7.437, 4.846, 10.223], [5.527, 4.686, 7.195], [10.659, 5.326, 8.256]], "Zr": [[6.171, 1.885, 1.093], [6.154, 9.053, 2.871]]}}, "run_times": ["melt and quench on the learned potential PET-MAD-S 1.6 (with VASP's single points, to correct its pressure), 6 runs (100 to 101 atoms): 6,438 to 7,139 s each on 4 vCPUs (AMD EPYC).", "r²SCAN+rVV10 relaxation in VASP, 6 runs (100 to 101 atoms): 887 to 2,314 s each on 16 vCPUs (AMD EPYC, Intel Xeon).", "r²SCAN response to a field in VASP, 4 runs (100 to 101 atoms): 1,849 to 3,669 s each on 16 vCPUs (AMD EPYC).", "r²SCAN+rVV10 force constants in VASP, 4 runs (100 to 101 atoms): 506 to 1,088 s each on 16 vCPUs (AMD EPYC, Intel Xeon).", "r²SCAN+rVV10 elastic constants in VASP, 6 runs (100 to 101 atoms): 853 to 2,043 s each on 16 vCPUs (AMD EPYC, Intel Xeon).", "HSE06 levels in VASP, 4 runs (100 to 101 atoms): 364 to 469 s each on 16 vCPUs (AMD EPYC, Intel Xeon).", "r²SCAN optical spectrum in VASP, 4 runs (100 to 101 atoms): 883 to 1,044 s each on 16 vCPUs (AMD EPYC).", "r²SCAN response to a field in VASP (again, by damped steps, as the Born charges had missed their sum rule), 2 runs (100 atoms): 2,711 to 4,376 s each on 16 vCPUs (AMD EPYC, Intel Xeon)."]}